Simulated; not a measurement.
{"material": "amorphous Si₉₁B₉ oxynitride with 51% N", "family": "silicate glasses and oxynitrides", "design": {"base": "Si", "second": "B", "second_percent": 9, "third": null, "third_percent": 0, "fourth": null, "fourth_percent": 0, "nitrogen": 51}, "nominal_atomic_percent": {"B": 3.52, "N": 31.06, "O": 29.84, "Si": 35.58}, "method": "One cell of this glass, which learned potentials quenched from the melt and DFT then relaxed. One cell's values scatter about the glass's. Springs kept the hot anions from pairing. So fast a quench leaves more disorder than a real glass has, and the composition may really crystallise or unmix. VASP then calculated the cells in r²SCAN+rVV10 at one k-point, without spin. A cell counts as relaxed if no force is over 0.15 eV/Å. A learned potential proposes how the ions follow a strain or a field, and directions in which it slides are pinned. That can leave one cell's modulus a fifth too high. The moduli are Voigt's averages, an upper bound. Neighbours are counted within 1.32 times the cation's usual distance to its three nearest anions, and their means are over the cations. The mean bond length averages each kind of bond's median. The formation energy is from the elements' crystals and molecules, whose runs had their own cutoff and k-meshes, with no correction. The electrons' responses are plain r²SCAN's. The spectrum is of independent electrons on a finer mesh, with the empty bands raised by HSE06's shift. Tauc's line is fitted where α is 30,000 to 200,000 per cm, and no gap is given where it ends well below the cells' lowest transitions. The index is at 633 nm, from ε∞ in a finite field, with that spectrum's dispersion.", "check_against_measurements": {"summary": "Against measurements on dense films and bulk glasses of oxides and oxynitrides, this method's mean error, and its root-mean-square error in a change, were: density 1% low and 5% (45 cases); Young's modulus 18% low and 21% (29 cases); index 1% high and 3% (34 cases); dielectric constant κ 3% low and 37% (76 cases); Tauc gap 13% low and 23% (31 cases, and 1 with no value). Over amorphous materials of all sorts, they were 1% high and 2% for 50 bond lengths, and 1% high and 13% for 53 coordination numbers. No formation energy or thermal conductivity was compared.", "properties": {"density": {"bar": "met", "least_change_taken_as_resolved": "12%"}, "Young's modulus": {"bar": "missed, with an error in a change of 21% (23% among films), against a bar of 11% and 64% for predicting no change", "least_change_taken_as_resolved": "26%"}, "refractive index": {"bar": "missed, with an error in a change of 4.1% among films, against a bar of 3.5% and 19% for predicting no change", "least_change_taken_as_resolved": "7%"}, "dielectric constant κ": {"bar": "missed, with an error in a change of 37% (45% among films), against a bar of 15% and 90% for predicting no change", "least_change_taken_as_resolved": "57%"}, "Tauc gap": {"bar": "missed, with an error in a change of 23%, against a bar of 9% and 39% for predicting no change", "least_change_taken_as_resolved": "26%"}, "mean bond length": {"bar": "missed, with an error in a change of 2.7% among films, against a bar of 2% and 22% for predicting no change", "least_change_taken_as_resolved": "4%"}, "mean coordination number": {"bar": "missed, with an error in a change of 13% (15% among films), against a bar of 10% and 69% for predicting no change", "least_change_taken_as_resolved": "17%"}}}, "caution": "Some of these results are doubtful; see the notes after them.", "atoms_in_the_cell": {"B": 3, "N": 31, "O": 30, "Si": 36}, "density_g_per_cm3": 2.76, "youngs_modulus_gpa": 171.821, "mean_coordination": 3.923, "mean_bond_length_angstrom": 1.68, "formation_energy_ev_per_atom": -1.867, "bulk_modulus_gpa": 109.419, "shear_modulus_gpa": 69.379, "failures": [], "structure_from_the_learned_potential": {"cubic_cell_side_angstrom": 10.571, "positions_angstrom": {"B": [[5.155, 7.394, 7.611], [10.437, 5.436, 9.581], [1.914, 9.642, 0.928]], "N": [[1.276, 8.534, 1.638], [9.053, 5.557, 9.084], [3.213, 10.381, 1.293], [7.247, 4.673, 1.9], [1.022, 4.703, 4.143], [7.132, 1.934, 6.009], [0.136, 9.884, 6.722], [7.927, 7.966, 10.531], [0.287, 9.649, 4.057], [6.061, 3.894, 9.795], [8.222, 10.148, 6.822], [5.022, 5.929, 7.442], [9.32, 0.799, 4.562], [1.943, 2.078, 0.183], [2.027, 4.141, 1.578], [9.959, 3.474, 1.912], [3.566, 0.074, 9.197], [2.909, 0.228, 6.775], [1.508, 1.283, 5.095], [1.005, 1.259, 2.374], [0.182, 6.807, 10.034], [9.938, 5.699, 6.256], [4.571, 4.914, 1.582], [5.128, 3.509, 6.999], [7.47, 1.295, 9.038], [3.393, 4.14, 9.324], [4.335, 8.5, 7.021], [1.088, 1.557, 8.206], [0.688, 4.222, 9.536], [5.567, 6.511, 0.074], [2.919, 6.962, 5.04]], "O": [[0.182, 7.16, 4.006], [9.543, 10.158, 9.252], [9.23, 7.953, 8.086], [6.639, 9.192, 2.259], [5.332, 1.304, 0.201], [3.32, 9.69, 4.513], [7.739, 2.647, 3.418], [8.279, 10.487, 0.88], [7.453, 4.969, 6.901], [3.539, 4.445, 3.953], [9.918, 1.682, 10.523], [5.428, 9.2, 10.451], [5.493, 0.63, 7.283], [7.633, 2.384, 0.766], [6.197, 7.87, 8.389], [9.232, 8.391, 2.269], [2.722, 6.672, 0.398], [4.295, 7.742, 2.179], [1.167, 3.76, 6.696], [3.724, 2.289, 2.414], [4.419, 1.589, 5.023], [1.318, 10.094, 10.342], [6.124, 4.984, 4.716], [8.866, 8.243, 5.28], [9.525, 3.297, 5.111], [5.345, 8.307, 4.559], [8.558, 5.785, 4.048], [9.483, 3.417, 7.743], [0.406, 6.083, 1.848], [6.561, 6.833, 2.875]], "Si": [[1.977, 0.804, 9.49], [9.5, 6.779, 4.964], [9.149, 7.229, 9.522], [0.122, 4.31, 5.55], [2.611, 1.346, 1.712], [8.203, 3.283, 1.993], [9.437, 9.52, 7.796], [6.515, 2.271, 10.137], [2.192, 3.861, 10.354], [7.095, 5.476, 3.46], [5.43, 2.054, 6.207], [8.728, 0.673, 10.097], [5.939, 4.928, 6.353], [2.495, 5.547, 4.498], [1.245, 0.593, 6.732], [0.15, 8.433, 2.978], [4.77, 4.397, 8.507], [8.034, 8.977, 1.396], [8.919, 4.97, 7.498], [3.525, 3.918, 2.413], [3.108, 0.597, 5.15], [7.288, 0.806, 7.358], [3.864, 8.307, 5.289], [0.601, 4.609, 2.45], [5.664, 8.123, 3.001], [0.382, 0.731, 3.915], [0.499, 3.207, 8.109], [6.036, 4.921, 0.644], [4.186, 6.532, 1.088], [6.299, 7.881, 9.995], [4.12, 10.123, 7.659], [1.184, 7.053, 0.789], [4.48, 10.491, 0.065], [0.285, 2.201, 1.127], [9.535, 9.794, 5.337], [8.386, 2.17, 4.839]]}}, "structure_relaxed_by_dft": {"cubic_cell_side_angstrom": 10.561, "positions_angstrom": {"B": [[5.153, 7.393, 7.59], [10.419, 5.422, 9.582], [1.918, 9.621, 0.941]], "N": [[1.28, 8.521, 1.654], [9.033, 5.546, 9.076], [3.214, 10.371, 1.297], [7.241, 4.677, 1.882], [1.017, 4.698, 4.151], [7.122, 1.932, 5.997], [0.124, 9.892, 6.708], [7.92, 7.969, 10.518], [0.267, 9.633, 4.052], [6.058, 3.898, 9.771], [8.204, 10.13, 6.809], [5.014, 5.928, 7.427], [9.292, 0.79, 4.542], [1.941, 2.074, 0.189], [2.024, 4.138, 1.583], [9.948, 3.467, 1.916], [3.553, 0.067, 9.194], [2.92, 0.247, 6.766], [1.501, 1.278, 5.086], [0.999, 1.256, 2.37], [0.175, 6.797, 10.033], [9.912, 5.679, 6.258], [4.57, 4.916, 1.582], [5.109, 3.51, 6.983], [7.461, 1.292, 9.031], [3.392, 4.113, 9.31], [4.342, 8.504, 7.006], [1.089, 1.551, 8.202], [0.683, 4.211, 9.542], [5.555, 6.514, 0.065], [2.957, 6.95, 5.026]], "O": [[0.194, 7.142, 4.04], [9.523, 10.154, 9.241], [9.225, 7.945, 8.071], [6.651, 9.193, 2.254], [5.32, 1.314, 0.196], [3.309, 9.695, 4.492], [7.715, 2.662, 3.412], [8.333, 10.48, 0.906], [7.434, 4.947, 6.89], [3.533, 4.426, 3.958], [9.925, 1.698, 10.495], [5.435, 9.206, 10.427], [5.488, 0.644, 7.282], [7.635, 2.374, 0.758], [6.204, 7.861, 8.369], [9.228, 8.345, 2.275], [2.711, 6.652, 0.407], [4.297, 7.758, 2.166], [1.166, 3.755, 6.699], [3.73, 2.285, 2.406], [4.427, 1.586, 5.006], [1.316, 10.068, 10.339], [6.117, 4.976, 4.701], [8.825, 8.226, 5.259], [9.523, 3.272, 5.102], [5.354, 8.345, 4.554], [8.554, 5.767, 4.034], [9.47, 3.396, 7.741], [0.407, 6.08, 1.863], [6.544, 6.832, 2.88]], "Si": [[1.965, 0.797, 9.49], [9.482, 6.762, 4.969], [9.14, 7.221, 9.509], [0.116, 4.296, 5.551], [2.609, 1.342, 1.714], [8.193, 3.287, 1.983], [9.428, 9.515, 7.786], [6.507, 2.273, 10.123], [2.194, 3.859, 10.35], [7.087, 5.47, 3.444], [5.423, 2.06, 6.196], [8.727, 0.686, 10.096], [5.92, 4.926, 6.336], [2.494, 5.534, 4.507], [1.25, 0.592, 6.722], [0.157, 8.402, 2.989], [4.767, 4.398, 8.496], [8.049, 8.966, 1.397], [8.897, 4.948, 7.496], [3.526, 3.914, 2.412], [3.104, 0.61, 5.139], [7.286, 0.807, 7.347], [3.865, 8.318, 5.277], [0.601, 4.601, 2.459], [5.665, 8.135, 2.997], [0.37, 0.726, 3.908], [0.502, 3.194, 8.113], [6.028, 4.923, 0.633], [4.181, 6.532, 1.09], [6.296, 7.882, 9.976], [4.117, 10.12, 7.658], [1.174, 7.051, 0.797], [4.471, 10.485, 0.073], [0.29, 2.206, 1.123], [9.505, 9.776, 5.322], [8.369, 2.161, 4.823]]}}, "notes_on_the_results": {"known_limit": "Over the 6 cells of amorphous Si₉₁B₉ oxynitride with 51% N, 3 of the 21 B atoms have only two neighbours. The learned potential's fast quench often leaves such atoms, so boron's coordination here, and the properties that depend on it, needn't be a real glass's. "}, "run_times": ["melt and quench on the learned potential PET-MAD-S 1.6 (with VASP's single points, to correct its pressure), 6 runs (97 to 102 atoms): 6,918 to 7,133 s each on 4 vCPUs (AMD EPYC).", "r²SCAN+rVV10 relaxation in VASP, 6 runs (97 to 102 atoms): 196 to 12,083 s each on 16 vCPUs (AMD EPYC, Intel Xeon).", "r²SCAN response to a field in VASP, 3 runs (97 to 100 atoms): 576 to 687 s each on 16 vCPUs (AMD EPYC, Intel Xeon).", "r²SCAN response to a field in VASP (again, by damped steps, as the Born charges had missed their sum rule) (100 atoms): 939 s on 16 vCPUs (Intel Xeon).", "r²SCAN+rVV10 force constants in VASP, 3 runs (97 to 100 atoms): 219 to 499 s each on 16 vCPUs (AMD EPYC, Intel Xeon).", "r²SCAN+rVV10 elastic constants in VASP, 6 runs (97 to 102 atoms): 328 to 7,191 s each on 16 vCPUs (AMD EPYC, Intel Xeon).", "HSE06 levels in VASP, 4 runs (97 to 102 atoms): 74 to 606 s each on 16 vCPUs (AMD EPYC).", "r²SCAN optical spectrum in VASP, 4 runs (97 to 102 atoms): 356 to 1,344 s each on 16 vCPUs (AMD EPYC, Intel Xeon).", "r²SCAN response to a field in VASP, with no result: 871 s on 16 vCPUs (Intel Xeon)."]}